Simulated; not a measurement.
{"formula": "Cu2SiTe3", "space_group": "Cc", "property": "surface energy and band edges", "of": {"face": "(0 1 0)", "termination": "half a plane of Cu2Te2, with CuSiTe2 at 2.08 Å beneath it as cut"}, "method": {"name": "r²SCAN+rVV10 on a slab, with HSE06 for the band edges that are marked so", "program": "dft", "known_error": "In our tests on ten faces, ionisation energies were on average 0.4 eV off in HSE06 and 0.8 in r²SCAN, and up to 1.1 and 1.7 too low (MgO), and seven faces' affinities 0.3 and 0.4 eV off on average, and up to 0.9 and 1.2; the surface energy is untested."}, "notes": ["The cut leaves half of one plane on each side, and a face that ends in a whole plane can have very different values.", "The cut breaks 12.2 Cu–Te (2.53 to 2.55 Å) bonds per nm², for the two new faces together.", "The slab is bare and stoichiometric. A learned potential (PET-OMat) chose its cut and starting positions, from which r²SCAN+rVV10 relaxed it, with its middle held. A reconstruction may have been missed.", "The remaining notes are on the crystal's structure and ground state.", "The ground state's two gaps alone don't show whether spin–orbit coupling has inverted the bands.", "r²SCAN+rVV10 puts Cu's and Ag's filled d levels too high, so such a compound's gap is typically 0.6 to 1.1 eV too narrow, and can close.", "With spin–orbit coupling a gap in r²SCAN+rVV10 is usually too narrow, unless the bands are inverted, so it needn't be nearer the real one than the gap without."], "caution": "Some of these results are doubtful; see the notes after them.", "structure": {"cell": {"a": 7.191, "b": 12.532, "c": 7.208, "beta": 108.97}, "sites": [["Cu", "4a", 0, 0.0851, 0], ["Cu", "4a", 0.0127, 0.2534, 0.5045], ["Si", "4a", 0.0219, 0.415, 0.0201], ["Te", "4a", 0.3799, 0.084, 0.1345], ["Te", "4a", 0.3858, 0.2481, 0.6329], ["Te", "4a", 0.391, 0.4151, 0.1265]], "relaxed_in": "r²SCAN+rVV10", "starting_structure": "a calculated one from the Materials Project", "slab": {"atoms": 36, "thickness_A": 18.8, "surface_cell": {"a": 7.19, "b": 7.21, "gamma": 109.0}}}, "values": {"surface_energy_J_per_m2": 0.65, "ionisation_energy_eV": 4.55, "electron_affinity_eV": 4.15, "ionisation_energy_hse06_eV": 4.85, "electron_affinity_hse06_eV": 3.97, "gap_at_face_eV": 0.4, "tensile_surface_stress_averaged_over_directions_N_per_m": 0.0, "outer_atoms_move_out_from_slab_middle_A": {"Te": 0.29, "Cu": -0.72}}, "ground_state": {"method": "r²SCAN+rVV10", "program": "dft", "energy_above_hull_meV_per_atom": 21, "magnetic_order": "none"}, "notes_on_the_results": {"notes": ["The values leave out spin–orbit coupling, which takes the crystal's gap from 0.40 to 0.25 eV, and can move both band edges. If it inverts the bands, the real face may have states that cross the gap.", "Another cut of this face gives 0.53 J/m².", "The remaining notes are on the crystal's structure and ground state.", "Only estimates put some other structures of this formula higher, so one may still be lower. They rest on stored DFT results in the DFT code's r²SCAN, shifted by a fit to the scale of the DFT code's r²SCAN+rVV10. Only the shift depends on structures that a learned potential relaxed."]}, "run_times": {"this_property": ["The learned potential PET-OMat, first guess at the structure, which DFT may not use (12 atoms): 11 s on 4 vCPUs (AMD EPYC).", "The learned potential PET-OMat, screening and relaxations of candidate slabs, 5 runs (at most 128 atoms): from 68 s (1 face) to 6.2 min (15 faces) on 16 vCPUs (AMD EPYC), summing to 12 min.", "r²SCAN+rVV10 single point, 8 runs: from 26 s (12 atoms, 80 k-points) to 12 min (12 atoms, 704 k-points) on 4 vCPUs, summing to 28 min.", "r²SCAN+rVV10 single point, 25 runs: from 15 s (24 atoms, 9 k-points, cell with vacuum) to 9.6 min (120 atoms, 24 k-points, cell with vacuum) on 16 vCPUs, summing to 54 min.", "r²SCAN+rVV10 single point, 2 runs (cell with vacuum): 5 s (72 atoms, 8 k-points) and 6 s (36 atoms, 48 k-points) on one H100 GPU.", "r²SCAN+rVV10 single point, 5 runs: from 51 s (24 atoms, 48 k-points) to 1.8 min (12 atoms, 640 k-points) on 4 vCPUs, summing to 6.0 min.", "r²SCAN+rVV10 relaxation in a fixed cell (24 atoms, 16 k-points, cell with vacuum, 5 steps): 1.7 min on 4 vCPUs (AMD EPYC 9R45).", "r²SCAN+rVV10 relaxation in a fixed cell, 12 runs (cell with vacuum): from 39 s (24 atoms, 12 k-points, 6 steps) to 12 min (120 atoms, 12 k-points, 8 steps) on 16 vCPUs, summing to 35 min.", "r²SCAN+rVV10 single point with band energies, 3 runs (36 atoms, bands at 20 k-points, cell with vacuum): from 51 s (16 k-points) to 2.6 min (56 k-points) on 16 vCPUs (AMD EPYC), summing to 4.5 min.", "r²SCAN+rVV10 single point with band energies, 2 runs (12 atoms, bands at 1 k-point): 16 s (4×4×4 k-mesh) and 19 s (60 k-points) on 4 vCPUs (AMD EPYC).", "HSE06 single point with band energies (12 atoms, 60 k-points, bands at 4 k-points): 56 s on 16 vCPUs (AMD EPYC).", "HSE06 single point (12 atoms, 60 k-points): 3.5 min on 16 vCPUs (AMD EPYC).", "HSE06 single point, 5 runs (cell with vacuum): from 75 s (24 atoms, 9 k-points) to 17 min (72 atoms, 6 k-points) on 16 vCPUs (AMD EPYC), summing to 26 min.", "Together these used 38 vCPU-hours and 11 s of an H100.", "These runs were for 9 cuts of its faces together."]}}